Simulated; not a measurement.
{"formula": "K4OsO5", "space_group": "C2", "property": "refractive index and optical absorption", "method": {"name": "r²SCAN by independent particles, moved to HSE06's gap, without excitons, local fields, phonons or spin–orbit coupling", "program": "dft", "known_error": "We have no test on magnets, and in our tests on 54 other crystals with direct gaps over 1.2 eV, it missed the refractive index measured below the gap by 3% on average."}, "notes": ["In a magnet one shift for all transitions is crude, and those within an ion's own shell, which colour many such crystals, are missing. If p, d or f levels of Os form a band edge, spin–orbit coupling mixes them, which can brighten a weak or forbidden transition, though not one that parity forbids, and can shrink the spread between polarisations.", "Spin–orbit coupling, which is left out, may change the gap and this spectrum.", "The onsets share the error of HSE06's gap. In our one test on a magnet of a 4d or 5d metal HSE06's gap was about 2 eV wider than the measured one, and in 44 magnetic insulators of 3d metals it missed by 0.7 eV on average.", "The remaining notes are on the crystal's structure and ground state.", "With spin–orbit coupling a gap in r²SCAN is usually too narrow, so it needn't be nearer the real one than the gap without.", "The magnetic orders were compared without spin–orbit coupling, which is strong on Os, and can change which is lowest.", "r²SCAN can choose the wrong magnetic order, or give one to a crystal that really has none."], "caution": "The crystal's structure or ground state is in some doubt; see the notes after the results.", "values": {"refractive_index_at_long_wavelengths": 1.82, "electronic_permittivity": 3.3, "refractive_index_at_589_nm": 1.89, "refractive_index_at_589_nm_by_polarisation": {"along b": 1.8, "at 65° from a": 1.86, "at 24° from c": 2.02}, "birefringence_at_long_wavelengths": 0.144, "birefringence_at_589_nm": 0.215, "abbe_number": null, "onset_of_direct_absorption_at_1_per_μm_eV": 2.58, "onset_above_band_gap_eV": 0.01, "onset_of_direct_absorption_at_10_per_μm_eV": 4.33, "direct_absorption_at_589_nm_per_μm": 0, "efficiency_of_an_ideal_solar_cell_0.5_μm_thick_by_direct_absorption_percent": 9.5}, "structure": {"cell": {"a": 11.155, "b": 5.653, "c": 7.565, "beta": 130.4}, "sites": [["K", "4c", 0.1206, 0, 0.8314], ["K", "4c", 0.1943, 0.5343, 0.6033], ["Os", "2a", 0, 0.4833, 0], ["O", "2a", 0, 0.1642, 0], ["O", "4c", 0.0739, 0.493, 0.8235], ["O", "4c", 0.1838, 0.6216, 0.2456]], "relaxed_in": "r²SCAN", "starting_structure": "a calculated one from the Alexandria database"}, "ground_state": {"method": "r²SCAN", "program": "dft", "energy_above_hull_meV_per_atom": 24, "magnetic_order": "antiferromagnetic"}, "notes_on_the_results": {"notes": ["Every transition is moved up by 1.24 eV, which makes the least direct gap 2.58 eV, as in HSE06. That is also its band gap, to within 0.02 eV.", "The transition across r²SCAN's least direct gap is weak: its Kane energy 2|p|²/m is 0.04 eV, as a mean over polarisations. The first transition at that point whose mean Kane energy is 1 eV or more lies 2.06 eV higher.", "Some polarisation reaches 1 per μm at 2.58 eV, and at 2.70 eV all of them do, a spread of 0.12 eV. The first polarisation lies along a and the last at 55° from c, 76° apart.", "Up to 10 eV, the mean ε₂, smoothed by 0.1 eV, has 8 peaks, of which the lowest in energy and the most prominent are 0.59 at 2.7 eV, 6.6 at 4.6 eV, 3.4 at 7.1 eV and 3.4 at 8.1 eV.", "The mean index rises by 0.2153 from 656 to 486 nm, for an Abbe number of 4.2, which doesn't count, since the crystal absorbs at or near those wavelengths.", "Sunlight (AM1.5G) offers 5.4 mA/cm² above the band gap of 2.56 eV, of which a film 500 nm thick on a mirror, with no reflection at its front, absorbs 4.6. With only the radiative loss of a perfect absorber with that gap, a film's efficiency would be 9.5%.", "The remaining notes are on the crystal's structure and ground state.", "The crystal's relaxation began in space group I4 with 10 atoms in the primitive cell, and didn't keep that symmetry.", "The crystal lies 24 meV per atom above another structure of this formula, one built by analogy with a form of K₄MoO₅, in space group P-1.", "Without a U, the gap in r²SCAN of a compound with moments on an open d shell can be several times too narrow."]}, "run_times": {"this_property": ["HSE06 single point with band energies (20 atoms, 24 k-points, bands at 4 k-points, spin-polarised): 67 s on 16 vCPUs (Intel Xeon).", "r²SCAN single point with independent-particle optics (20 atoms, 120 k-points, 60-point k-mesh for the optics, 164 bands, k·p interpolation between the k-points, spin-polarised): 49 s on 16 vCPUs (AMD EPYC).", "r²SCAN single point with independent-particle optics (20 atoms, 120 k-points, 1 k-point for the optics, 38 empty bands, spin-polarised): 1.8 min on 16 vCPUs (Intel Xeon).", "Together these used 59 vCPU-minutes."]}}